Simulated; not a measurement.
{"formula": "Y2Hf2O5Se2", "space_group": "I4/mmm", "property": "band gap", "method": {"name": "HSE06, without phonons or spin–orbit coupling, but for the values that name the coupling", "program": "dft", "known_error": "In our tests on 150 semiconductors to which it gave 1 to 4 eV, HSE06 missed the measured gap by 0.3 eV on average, and was up to about 1 eV too narrow in ionic ones."}, "notes": ["The change that spin–orbit coupling makes to the gap is from HSE06 made self-consistent with it.", "In our tests on 16 gaps under 4 eV, HSE06 with the coupling was 0.2 eV narrower than measured on average, and it can be 1 eV narrower in an ionic crystal.", "Coordinates of k are in the reciprocal axes of the conventional cell."], "values": {"band_gap_eV": 3.08, "gap_type": "direct", "valence_top_at": "zone-boundary point k = (0, 0, 1)", "conduction_bottom_at": "zone-boundary point k = (0, 0, 1)", "least_direct_gap_eV": 3.08, "band_gap_with_spin_orbit_eV": 2.92, "least_direct_gap_with_spin_orbit_eV": 2.92}, "structure": {"cell": {"a": 3.944, "c": 24.362}, "sites": [["Y", "4e", 0, 0, 0.3343], ["Hf", "4e", 0, 0, 0.0796], ["O", "2a", 0, 0, 0], ["O", "8g", 0, 0.5, 0.1031], ["Se", "4e", 0, 0, 0.2065]], "relaxed_in": "r²SCAN", "starting_structure": "a calculated one, made by putting other elements into a structure from the Materials Project or the Crystallography Open Database and relaxing it with the learned potential PET-OMat"}, "ground_state": {"method": "r²SCAN", "program": "dft", "energy_above_hull_meV_per_atom": 35, "band_gap_eV": 2.6, "band_gap_with_spin_orbit_eV": 2.46, "magnetic_order": "none"}, "notes_on_the_results": {"notes": ["The valence bands are as high at Γ, to within 0.01 eV."]}, "run_times": {"this_property": ["HSE06 single point with band energies, 2 runs (11 atoms, bands at 1 k-point): 13 s (25 k-points) and 21 s (49 k-points) on 16 vCPUs (AMD EPYC).", "HSE06+SOC single point with band energies (11 atoms, 25 k-points, bands at 1 k-point): 1.7 min on 16 vCPUs (AMD EPYC).", "Together these used 36 vCPU-minutes."]}}